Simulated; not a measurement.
{"formula": "YNi4Au", "space_group": "F-43m", "property": "Mössbauer parameters", "of": {"nucleus": "197Au"}, "method": {"name": "r²SCAN", "program": "dft", "known_error": "In our tests on ten salts, and no alloy, its splittings missed the measured ones by 0.4 mm/s on average, and by as much where they were small."}, "notes": ["The parameters are for atoms at rest. They are calculated with harder PAW data than usual. Velocities are for the γ ray of 77.3 keV.", "The hyperfine field rests on the calculated magnetic order, leaves out its orbital and dipolar parts, which can be as large, and isn't given as a value. It has hardly been tested at this nucleus, and may be several times off.", "The line was fitted to shifts from −1.47 to +2.45 mm/s, so one outside that range may be further off.", "The values leave out spin–orbit coupling."], "caution": "The crystal's structure or ground state is in some doubt; see the notes after the results.", "values": {"sites": {"Au": {"isomer_shift_mm_per_s": null, "quadrupole_splitting_mm_per_s": 0, "contact_hyperfine_field_T": null}}}, "structure": {"cell": {"a": 6.924}, "sites": [["Y", "4a", 0, 0, 0], ["Ni", "16e", 0.624, 0.624, 0.624], ["Au", "4c", 0.25, 0.25, 0.25]], "relaxed_in": "r²SCAN", "starting_structure": "a calculated one, made by putting other elements into a structure from the Materials Project or the Crystallography Open Database and relaxing it with the learned potential PET-OMat"}, "ground_state": {"method": "r²SCAN", "program": "dft", "energy_above_hull_meV_per_atom": 32, "magnetic_order": "ferromagnetic"}, "notes_on_the_results": {"notes": ["At Au the isomer shift comes out as +3.00 mm/s.", "At Au the calculation gives a contact hyperfine field of +38.7 T, counted as positive along the crystal's net spin moment.", "By Löwdin's projections, Au's d orbitals hold 9.65 electrons. These counts move charge from anions to cations, so they compare only between sites with like neighbours, and to about 0.03 electron.", "The isomer shift is against a source in Pt, from the density at the nucleus by a straight line that is fitted to the measured shifts of 12 sites. It misses those by nearly a fifth of their range, so the shift isn't given as a value.", "The remaining notes are on the crystal's structure and ground state.", "DFT often gives a metal weak moments that the real one lacks, so this one's may not be real."]}, "run_times": {"this_property": ["r²SCAN single point with electric field gradients (6 atoms, 17×17×17 k-mesh, spin-polarised, 800 eV cutoff): 65 s on 16 vCPUs (AMD EPYC).", "r²SCAN single point with electric field gradients (6 atoms, 13×13×13 k-mesh, spin-polarised, 800 eV cutoff): 2.3 min on 4 vCPUs (AMD EPYC).", "r²SCAN single point (6 atoms, 10×10×10 k-mesh, spin-polarised): 46 s on 4 vCPUs (AMD EPYC).", "Together these used 30 vCPU-minutes."]}}